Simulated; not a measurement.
{"formula": "Ca2CrNbO6", "space_group": "I4/m", "property": "dielectric response", "method": {"name": "r²SCAN+U (U = 1 eV on Cr) finite displacements for the vibrations and the Born charges, by forces and Berry phases, and HSE06 perturbation theory for the electronic permittivity, at 0 K, in its magnetic order", "program": "dft", "known_error": "In our tests of this method on magnetic insulators in which HSE06 gave a value, most of them with a U, the electronic permittivity was typically 5% from the measured one (12 crystals, whose mean errors reached 10%), and the static one typically 7% (15, many measured at room temperature, whose mean errors reached 21%)."}, "notes": ["Perturbation theory here doesn't take r²SCAN with spin, so the electronic permittivity is HSE06's, on the same structure.", "The indices and the reflectance, at normal incidence, hold well below the gap and above the vibrations, and the polarisability is by Clausius and Mossotti's relation. A single permittivity is a mean over directions, and the single index and the reflectance follow from the mean electronic permittivity. The principal indices are listed lowest first, and the birefringence is their spread.", "Tensors have x along a and y in the plane of a and b, and a Born tensor is that of the atom at its site's listed position, with a row for each direction of the field. An element's sites are numbered in the structure's order.", "The listed frequencies are harmonic, at Γ and transverse, with each degenerate set given once, and a negative one is imaginary. Stability away from Γ wasn't calculated.", "The remaining notes are on the crystal's structure and ground state.", "In our tests on oxides, the gap in r²SCAN with a U missed measured ones by 0.5 eV on average, and was about as often too wide as too narrow.", "r²SCAN+U can choose the wrong magnetic order, or give one to a crystal that really has none."], "structure": {"cell": {"a": 5.422, "c": 7.849}, "sites": [["Ca", "4d", 0, 0.5, 0.25], ["Cr", "2a", 0, 0, 0], ["Nb", "2b", 0, 0, 0.5], ["O", "4e", 0, 0, 0.2493], ["O", "8h", 0.1882, 0.3115, 0]], "relaxed_in": "r²SCAN+U (U = 1 eV on Cr)", "starting_structure": "a calculated one from the Open Quantum Materials Database"}, "values": {"static_permittivity": null, "electronic_permittivity": 4.68, "ionic_permittivity": null, "refractive_index": 2.16, "principal_refractive_indices": [2.155, 2.155, 2.181], "birefringence": 0.026, "reflectance_below_the_gap": 0.135, "electronic_polarisability_Å3_per_formula_unit": 15.2, "static_permittivity_tensor": null, "electronic_permittivity_tensor": [[4.64, 0, 0], [0, 4.64, 0], [0, 0, 4.76]], "born_charges_e": [{"site": "Ca", "mean": 2.5, "tensor": [[2.41, -0.06, 0], [0.06, 2.41, 0], [0, 0, 2.7]]}, {"site": "Cr", "mean": 3.85, "tensor": [[3.9, 0.28, 0], [-0.28, 3.9, 0], [0, 0, 3.75]]}, {"site": "Nb", "mean": 7.33, "tensor": [[7.31, -0.67, 0], [0.67, 7.31, 0], [0, 0, 7.36]]}, {"site": "O1", "mean": -2.66, "tensor": [[-1.63, -0.01, 0], [0.01, -1.63, 0], [0, 0, -4.71]]}, {"site": "O2", "mean": -2.72, "tensor": [[-3.53, -1.29, 0], [-1.57, -2.85, 0], [0, 0, -1.77]]}], "infrared_active_frequencies_cm-1": [138, 214, 268, 303, 332, 385, 393, 570, 617], "permittivity_that_each_adds": null, "other_optical_frequencies_cm-1": [-124, 185, 204, 296, 320, 435, 454, 626, 646, 840], "highest_polar_longitudinal_frequency_cm-1": 836}, "ground_state": {"method": "r²SCAN+U", "program": "dft", "energy_above_hull_meV_per_atom": 27, "magnetic_order": "antiferromagnetic"}, "notes_on_the_results": {"notes": ["The static permittivity is too unsure to count as a result. A vibration at Γ is imaginary, at 124i cm⁻¹, so in r²SCAN+U the crystal would distort, unless zero-point motion or heat holds it. The ions' response holds only at a minimum. As calculated, the static permittivity would be 32.1 in the plane of a and b and 19.7 along c, with a mean of 28.0.", "The lowest optical vibration's kinetic energy is 89% O and 11% Ca, and the highest one's 100% O.", "By site, the lowest vibration's kinetic energy is 53% O1, 36% O2 and 11% Ca.", "The structure's symmetry forbids piezoelectricity.", "For comparison, the crystal was relaxed again and calculated wholly in PBEsol, with a U of 2.8 eV on Cr. Its volume there is 1.3% smaller. Its gap on the k-mesh is then 1.95 eV. That gives a mean electronic permittivity of 5.76 and no firm static one, with the lowest vibration at 126i cm⁻¹. That relaxation, and any run in PBEsol with phonons or Berry phases, count in this record's times, but not in its values.", "The remaining notes are on the crystal's structure and ground state.", "The crystal lies 27 meV per atom above another structure of this formula, one from our own calculations in space group P2_1/c."]}, "run_times": {"this_property": ["r²SCAN+U finite-difference Γ-point phonons with their ground state (20 atoms, 64 k-points, spin-polarised): 4.1 min on 16 vCPUs (Intel Xeon).", "r²SCAN+U single point with Berry-phase polarisation, 14 runs (20 atoms, 144 k-points, spin-polarised): 7 to 64 s each on 16 vCPUs, summing to 7.7 min.", "HSE06 single point (20 atoms, 36 k-points, spin-polarised): 50 s on 16 vCPUs (Intel Xeon).", "HSE06 DFPT permittivity and Born charges with their ground state (20 atoms, 36 k-points, further k-points of its own for the field's response, spin-polarised): 5.0 min on 32 vCPUs (Intel Xeon).", "PBEsol+U single point (20 atoms, 36 k-points, spin-polarised): 10 s on 4 vCPUs (AMD EPYC).", "PBEsol+U single point (20 atoms, 200 k-points, spin-polarised): 8 s on 16 vCPUs (AMD EPYC).", "PBEsol+U relaxation (20 atoms, 36 k-points, spin-polarised, 5 steps): 9 s on 4 vCPUs (AMD EPYC).", "PBEsol+U single point with band energies, 2 runs (20 atoms, 200 k-points, spin-polarised): 12 s (bands at 7 k-points) and 16 s (bands at 47 k-points) on 16 vCPUs (AMD EPYC).", "PBEsol+U DFPT Γ-point phonons, permittivity and Born charges with their ground state (20 atoms, 64 k-points, further k-points of its own for the field's response, spin-polarised): 96 s on 16 vCPUs (Intel Xeon).", "Together these used 6.7 vCPU-hours."]}}